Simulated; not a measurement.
{"material": "amorphous Ti₅₆Nb₄₄ oxide", "nominal_atomic_percent": {"Nb": 13.66, "O": 68.94, "Ti": 17.39}, "how_its_cells_were_made": "The learned potential PET-MAD-S 1.6 cooled 6 melts of about 102 atoms (starting temperature 3300 to 3800 K) at 73 to 84 K/ps, with its pressure corrected to DFT's, to 45% of their starting temperature, and then to 300 K in a few ps. VASP, in r²SCAN+rVV10 without spin, then relaxed each glass's atoms and volume at 0 K. Springs kept the hot anions from pairing. So fast a quench leaves more disorder than a real glass has, and the composition may really crystallise or unmix.", "cell": "Number 5 of 6. One cell's values scatter about the glass's.", "atoms_in_the_cell": {"Nb": 14, "O": 71, "Ti": 18}, "structure": {"method": "A learned potential's quench, last relaxed in r²SCAN+rVV10 by our DFT code.", "cubic_cell_side_angstrom": 11.133, "positions_angstrom": {"Nb": [[3.16, 2.58, 1.11], [2.74, 10.1, 11.0], [5.05, 9.72, 3.92], [10.98, 10.63, 5.86], [6.2, 1.81, 11.12], [5.05, 4.34, 9.34], [0.19, 3.82, 2.69], [10.82, 9.65, 8.91], [4.82, 5.95, 2.2], [0.45, 3.75, 10.07], [0.26, 6.65, 4.87], [0.48, 3.29, 6.36], [8.22, 4.24, 8.65], [7.94, 3.29, 5.76]], "O": [[3.32, 10.65, 6.83], [7.86, 0.33, 2.97], [0.3, 10.7, 2.39], [4.86, 8.56, 5.31], [5.59, 0.23, 4.58], [3.9, 3.87, 8.09], [5.73, 8.15, 9.57], [3.31, 6.85, 1.17], [8.3, 4.81, 4.71], [8.77, 9.66, 1.28], [2.1, 6.71, 5.28], [6.5, 11.02, 0.33], [7.2, 2.9, 1.28], [0.05, 3.1, 4.4], [10.97, 3.22, 0.78], [4.54, 5.38, 6.13], [0.89, 9.47, 7.32], [1.87, 9.04, 1.12], [10.54, 8.06, 5.47], [7.54, 9.9, 5.51], [9.55, 1.1, 1.24], [1.37, 5.27, 2.22], [1.06, 7.84, 3.23], [4.59, 3.33, 4.32], [3.89, 10.44, 9.19], [4.54, 9.44, 0.23], [9.81, 10.84, 4.44], [4.33, 6.68, 3.73], [1.32, 10.15, 4.82], [0.1, 5.14, 6.1], [9.35, 3.63, 7.17], [0.26, 5.51, 10.12], [8.94, 5.9, 9.08], [4.84, 1.94, 6.7], [1.44, 10.25, 9.59], [5.0, 1.8, 1.75], [8.26, 7.07, 2.64], [6.02, 10.32, 7.67], [2.27, 3.33, 5.98], [6.84, 3.4, 9.76], [10.11, 10.97, 10.04], [1.83, 2.66, 2.37], [2.16, 3.39, 10.84], [9.01, 5.14, 0.79], [0.7, 3.22, 8.28], [4.14, 4.18, 1.88], [7.73, 7.93, 7.56], [6.33, 9.09, 2.71], [8.33, 1.44, 6.02], [2.86, 0.73, 0.51], [7.01, 2.5, 4.2], [5.88, 7.07, 1.05], [4.29, 5.74, 10.2], [6.49, 4.92, 2.76], [8.12, 7.53, 10.91], [3.43, 10.01, 3.07], [10.93, 7.22, 0.89], [9.53, 3.42, 9.89], [10.37, 8.07, 9.54], [4.65, 2.99, 10.72], [2.86, 8.2, 9.87], [9.62, 10.17, 7.38], [8.09, 1.54, 10.54], [10.4, 5.59, 3.46], [0.19, 1.24, 6.36], [6.83, 3.8, 7.12], [3.39, 7.86, 7.32], [5.6, 0.95, 9.42], [7.69, 9.95, 9.49], [6.53, 5.63, 8.79], [9.34, 3.47, 2.57]], "Ti": [[9.57, 10.91, 2.47], [4.1, 3.56, 6.09], [7.45, 8.15, 1.56], [8.52, 10.91, 10.9], [2.7, 9.35, 7.98], [5.77, 10.18, 9.88], [5.76, 3.12, 2.96], [8.55, 5.22, 2.92], [7.73, 9.69, 7.25], [1.58, 9.68, 3.08], [3.83, 6.98, 5.73], [9.02, 2.87, 0.66], [4.67, 0.43, 7.64], [4.26, 7.55, 10.73], [7.32, 7.25, 9.18], [9.75, 6.47, 10.89], [1.42, 7.03, 1.62], [7.47, 0.47, 4.67]]}}, "density": {"method": "The volume that VASP's r²SCAN+rVV10 gave after the learned potential's quench.", "known_error": "It was 4% from the measured density (root mean square) in 45 oxide glasses and dense films.", "g_per_cm3": 3.97}, "thermal_conductivity": {"method": "Calculated by the harmonic theory of Allen and Feldman, in r²SCAN+rVV10 without spin, by our plane-wave PAW DFT code. That relaxed the cell's atoms again at its volume, to 0.003 eV/Å, and found its force constants by perturbation theory, at 500 eV and Γ. They were interpolated to 4×4×4 wavevectors, with the long-ranged forces of the Born charges. A mode's diffusivity sums its couplings to the others by the heat flux, and we gave that sum's delta function a Gaussian's standard deviation of 1.1 meV, which is four spacings of the lower half of the modes. The modes have Bose–Einstein statistics, and the structure is frozen at every temperature. Anharmonicity, the long free paths of sound waves, any electrons' heat and a film's interfaces are left out.", "known_error": "It usually reads low, and it failed its check on films. For about 55 bulk oxide glasses at room temperature, it gave a median 0.8 of the measured value, and 0.65 to 1.1 for eight in ten. About a quarter of those were measured as diffusivities, which we multiplied by our own heat capacities. For 19 oxide and nitride films the median was 0.8 too, but that range was 0.5 to 1.6, and it predicted the changes between one laboratory's films no better than assuming none. In–Zn and In–Ga–Zn oxides read 0.45 to 0.75, and no oxide of Hf or Zr could be checked. Other temperatures are nearly unchecked, and the cold values can be much lower still, as Si₃N₄'s was at 100 K.", "cautions": ["Some of these results are doubtful; see the notes after them."], "at_300_k_w_per_m_k": 0.931, "along_x_y_and_z_at_300_k_w_per_m_k": [0.914, 0.926, 0.954], "by_temperature_w_per_m_k": {"100 K": 0.471, "150 K": 0.651, "200 K": 0.777, "250 K": 0.867, "300 K": 0.931, "400 K": 1.01, "500 K": 1.06, "600 K": 1.09}, "notes_on_the_results": {"cautions": ["In this cell, some interpolated modes away from Γ are imaginary, and are left out."]}}, "dielectric_response": {"method": "Perturbation theory in r²SCAN+rVV10 by our DFT code, on a shifted 2×2×2 mesh, with the ions' part from the harmonic modes at Γ. One soft mode can dominate that part in a cell.", "known_error": "These weren't themselves checked against measurements. In 356 oxide cells both constants were a median 2% above those of a method in VASP, whose static constant erred by about 25% against measured oxides. That one was 1.6 to 1.8 times too high for five of nine films with much La or Zr, and only 0.4 to 0.6 of the four highest measured constants, those of Nb₂O₅, SrTa₂O₆, LaLuO₃ and a bismuth borate.", "electronic_dielectric_constant": 4.85, "static_dielectric_constant": 22.3, "mean_born_charges_e": {"Nb": 6.17, "O": -2.57, "Ti": 5.34}}, "run_times": ["r²SCAN+rVV10 relaxation, perturbation theory with a field and Allen–Feldman sums in our DFT code (103 atoms): 669 s on 16 vCPUs (AMD EPYC)."]}